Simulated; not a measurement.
{"formula": "TiTaCo2Ir2Zn2", "space_group": "P-4m2", "property": "plasma frequency and Fermi velocity", "method": {"name": "r²SCAN", "program": "The DFT code and BoltzTraP2 26.3.1", "known_error": "In our tests on 28 metals, its plasma frequencies missed the measured ones by 13% in the median and were mostly too high, most of all in the magnets Fe and FeSn, at 1.7 and 2.6 times the measured."}, "notes": ["BoltzTraP2 interpolated the bands from 164 irreducible k-points. The sums over the Fermi surface are at 300 K, without spin–orbit coupling, averaged over magnetic domains. The plasma frequency is Drude's, unscreened. All electrons are taken to have one mean free path λ, which isn't calculated. Correlations that make electrons heavier are left out.", "These are the figures of the magnetic order that is given, and can change much with that order.", "The remaining notes are on the crystal's structure and ground state.", "r²SCAN puts the magnetic metals Cr, Fe and Co too low in energy beside many of their compounds, so one that has been made can seem unstable, most of all where that element is among its competing phases.", "r²SCAN can give a metal moments that are too large, or that the real one lacks, and can choose the wrong order."], "values": {"plasma_frequency_eV": 3.61, "rms_fermi_velocity_1e5_m_per_s": 4.98, "resistivity_times_mean_free_path_1e-16_ohm_m2": 19.6, "lowest_plasma_frequency_eV": 3.58, "highest_plasma_frequency_eV": 3.65, "resistivity_times_mean_free_path_along_best_axis_1e-16_ohm_m2": 19.6, "resistivity_times_mean_free_path_along_worst_axis_1e-16_ohm_m2": 19.6}, "structure": {"cell": {"a": 4.266, "c": 6.027}, "sites": [["Ti", "1a", 0, 0, 0], ["Ta", "1c", 0.5, 0.5, 0.5], ["Co", "2g", 0, 0.5, 0.2464], ["Ir", "2g", 0, 0.5, 0.752], ["Zn", "1b", 0.5, 0.5, 0], ["Zn", "1d", 0, 0, 0.5]], "relaxed_in": "r²SCAN", "starting_structure": "a calculated one from the Open Quantum Materials Database"}, "ground_state": {"method": "r²SCAN", "program": "dft", "energy_above_hull_meV_per_atom": 2, "magnetic_order": "antiferromagnetic"}, "notes_on_the_results": {"notes": ["The plasma frequency is 3.58 eV in the ab plane and 3.65 along c, with a root mean square of 3.61. On their own k-mesh, these sums have 0.28 states per eV and atom at the Fermi level."]}, "run_times": {"this_property": ["r²SCAN single point with band energies, 3 runs (16 atoms, 392 k-points, spin-polarised): from 65 s (bands at 164 k-points) to 2.5 min (bands at 320 k-points) on 16 vCPUs (AMD EPYC), summing to 4.8 min.", "BoltzTraP2, band interpolation and Boltzmann transport, 2 runs (16 atoms, 18 bands): 9 s (164 irreducible k-points) and 12 s (75 irreducible k-points) on 4 vCPUs (Intel Xeon).", "Together these used 79 vCPU-minutes."]}}